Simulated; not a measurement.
{"formula": "MgNi6Sn", "space_group": "P-6m2", "property": "plasma frequency and Fermi velocity", "method": {"name": "r²SCAN", "program": "The DFT code and BoltzTraP2 26.3.1", "known_error": "In our tests on 28 metals, its plasma frequencies missed the measured ones by 13% in the median and were mostly too high, most of all in the magnets Fe and FeSn, at 1.7 and 2.6 times the measured."}, "notes": ["BoltzTraP2 interpolated the bands from 1215 irreducible k-points. The sums over the Fermi surface are at 300 K, without spin–orbit coupling, averaged over magnetic domains. The plasma frequency is Drude's, unscreened. All electrons are taken to have one mean free path λ, which isn't calculated. Correlations that make electrons heavier are left out.", "These are the figures of the magnetic order that is given, and can change much with that order."], "caution": "The crystal's structure or ground state is in some doubt; see the notes after the results.", "structure": {"cell": {"a": 5.221, "c": 4.147}, "sites": [["Mg", "1a", 0, 0, 0], ["Ni", "3j", 0.5096, 0.4904, 0], ["Ni", "3k", 0.826, 0.174, 0.5], ["Sn", "1d", "1/3", "2/3", 0.5]], "relaxed_in": "r²SCAN", "starting_structure": "a calculated one from the Alexandria database"}, "values": {"plasma_frequency_eV": 2.53, "rms_fermi_velocity_1e5_m_per_s": 2.06, "resistivity_times_mean_free_path_1e-16_ohm_m2": 17.7, "lowest_plasma_frequency_eV": 1.93, "highest_plasma_frequency_eV": 3.44, "resistivity_times_mean_free_path_along_best_axis_1e-16_ohm_m2": 10.2, "resistivity_times_mean_free_path_along_worst_axis_1e-16_ohm_m2": 28.0}, "ground_state": {"method": "r²SCAN", "program": "dft", "energy_above_hull_meV_per_atom": 47, "magnetic_order": "antiferromagnetic", "kind_of_order_is_decided_in_this_method": false}, "notes_on_the_results": {"notes": ["The plasma frequency is 1.93 eV in the ab plane and 3.44 along c, with a root mean square of 2.53. On their own k-mesh, these sums have 0.70 states per eV and atom at the Fermi level.", "The resistivity times λ is 28.0 × 10⁻¹⁶ Ω m² in the ab plane and 10.2 along c, with a harmonic mean of 17.7.", "The remaining notes are on the crystal's structure and ground state.", "The magnetic order is undecided, since the lowest states are too close to rank with confidence. DFT often gives a metal weak moments that the real one lacks, so this one's may not be real.", "In its magnetic order, a distortion strains the crystal by up to 0.4% and shifts atoms by up to 0.02 Å, which is averaged out in the structure that is given."]}, "run_times": {"this_property": ["r²SCAN single point with band energies, 11 runs (16 atoms, 600 k-points, spin-polarised): from 58 s (bands at 80 k-points) to 2.5 min (bands at 320 k-points) on 16 vCPUs (AMD EPYC), summing to 18 min.", "BoltzTraP2, band interpolation and Boltzmann transport, 4 runs (16 atoms, 24 bands): from 7 s (80 irreducible k-points) to 18 s (1,215 irreducible k-points) on 4 vCPUs (AMD EPYC), summing to 43 s.", "Together these used 5.0 vCPU-hours."]}}